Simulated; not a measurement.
{"film": "amorphous In–Zn oxide (In:Zn = 1:3)", "defect": "one H in an oxygen vacancy", "method": "Plane-wave PAW DFT in VASP 6.6.1, with the potentials In_d, Ga_d_GW, Zn, O and H, at 450 eV, in a periodic amorphous cell of about 72 metal atoms, made self-consistent at the one k-point (¼, ¼, ¼). Each run begins with a rough one in PBEsol, which in a charged cell gives a BRMIX warning, as it starts from neutral atoms. Every run is a single point at a structure that r²SCAN relaxed in our DFT code, in a cell that a learned potential had quenched. A defect's structure is a minimum from a search about one site. It needn't be the lowest there, nor its charge the stable one. The cell has one defect for about 100 O, and a uniform background cancels any charge. Its O are matched to the perfect film's by the least movement, which also names any vacant site, and a distance from the defect is from the nearest of that site and its H. r²SCAN and LAK are meta-GGAs, and HSE06 is a screened hybrid. A shift is a core electron's binding energy, as XPS sees it, less its element's mean in the perfect cell. An initial-state shift has no hole, and is that of the depth of r²SCAN's 1s level, for the metals too. A shift with the hole comes from the cost in total energy of taking an electron from one atom's O 1s, In 3d, Ga 2p or Zn 2p shell and out of the cell, while the valence electrons relax, without spin, and the atoms and the other core electrons are held. That cost less the 1s level's depth is set against its mean over eight O, or two atoms of that metal, drawn at random from the perfect cell, and the difference is added to the initial-state shift. A defect's cell is aligned with the perfect one on the levels of the half of the atoms that lie furthest from the defect. The atoms described are any hydroxyl's O, the nearest metal to any H on metal and, where electrons are trapped, the nearby metal or pair of metals whose spheres gain most s electrons in r²SCAN. Beside an H, those must also match the metals that hold the electrons in our DFT code. If that leaves no O or no metal, the most changed one is added, which is that within 4 Å whose 1s level the defect moves most, up or down. In, Ga and Zn count as bonded to O within 2.65, 2.35 and 2.5 Å, and to H within 2.45, 2.2 and 2.25, and H to O within 1.3.", "film's_making": "The film is modelled by 7 cubic, periodic and stoichiometric cells of 153 atoms, with no surface and no hydrogen of their own. A learned potential cooled each from a melt, at 30 K/ps from 1,900 to 700 K, at no pressure. Most compositions were cooled more slowly, but those like this one then tend to crystallise. 3 more of this film's cells were dropped for beginning to crystallise. r²SCAN relaxed the cells to zero pressure, though a cube keeps a shear stress of about 1 GPa, and aged them: it put a vacancy (neutral, and +2) or a proton at each O, or a hydride beside each metal atom, relaxed, undid that and relaxed again, and kept any form that was over 0.04 eV lower with no O–O or metal–metal bond. A wider search can still find lower ones. A sputtered or ALD film isn't made so, and its structure may differ.", "known_errors": "An initial-state shift can have the wrong sign beside a defect: in our first 450 or so defects, r²SCAN's hole added 0.4 to 1.0 eV at a hydroxyl, and took 0.3 to 1.0 eV from a metal with trapped electrons, 0.2 ± 0.1 from a hydride's metal and 0.1 ± 0.2 from an O beside a vacancy. Beside a charged defect that was alone, with no free carriers, the shifts would be roughly 0.2 eV higher for each positive charge and lower for each negative one, which can be 100% of them, and that isn't added. The few drawn atoms leave the zero of the shifts with a hole unsure by about 0.04 eV, or 8% of a shift of 0.5 eV. In five defects' cells, a cutoff of 600 eV or four k-points moved r²SCAN's shifts by at most 0.01 eV, or 2% of their mean size. Between gases, such shifts were within about 5% of those of PySCF with all electrons, though each metal had only two or three gases. No larger cell was tried, and no second code has repeated a film.", "lab_check": "Against hydroxyls' measured O 1s shifts in eight crystalline hydroxides and oxyhydroxides, r²SCAN's were 14% (0.16 eV) off on average, mostly too small, which passes our bar of 25%. LAK's and HSE06's were 12% off. In amorphous InGaZnO₄, ZnGa₂O₄ and ZnAl₂O₄, seven separations of O 1s from a metal's line, less the same in that metal's own oxide, were 92% (0.23 eV) off in r²SCAN, which misses that bar, though the sources themselves scatter by 0.1 to 0.3 eV. The shifts of metal–metal bonds in GaSe and InSe had the right sign and were 33% too small, but are too few for a test. No shift at a vacancy or a hydride was checked.", "series": "XPS shifts: single H atoms in oxygen vacancies in amorphous In–Zn oxide (In:Zn = 1:3)", "cell": {"name": "cell 5, site 72", "atoms_with_no_defect": "In18 Zn54 O81", "side_Å": 12.4, "film's_density_g/cm³": 6.03}, "charge": "+1", "hydrogen_is": "H on metal", "metals_about_the_vacant_site_in_the_perfect_film": "Zn4", "atoms_within_4_Å_of_the_defect_or_described_below,_by_their_numbers_in_this_cell,_xyz_in_Å": "the vacant site: 0.01 -0.26 -0.19; H 152: 0.00 0.00 0.00; Zn 37: 1.40 -0.62 1.09; Zn 39: -1.86 0.03 0.37; Zn 59: 0.93 1.07 -1.37; O 102: 1.11 -1.03 -2.53; O 151: 1.05 2.72 -0.17; Zn 50: 0.87 -2.73 -1.56; O 126: 1.90 -2.53 0.08; O 114: 1.82 0.95 2.40; O 79: -2.26 -1.42 1.74; O 140: -2.34 1.45 1.72; O 133: -3.01 0.49 -1.13; O 119: 0.92 -1.60 2.72; O 135: -0.19 1.56 -2.98; O 74: 3.38 -0.22 0.60; Zn 56: -0.36 -0.33 -3.67; O 112: 2.81 1.55 -1.83; Zn 58: -2.38 -2.47 -1.94; Zn 52: -0.94 -1.68 3.17; O 146: -0.83 -3.65 -1.68; In 16: -0.83 3.72 0.26; Zn 69: -1.08 2.06 3.17; O 143: -2.16 -1.19 -3.35", "atoms": [{"line": "O 1s of atom 102", "is": "the most changed O within 4 Å", "neighbours_(and_how_many_O_each_metal_has)": "Zn at 1.93 Å (4 O), Zn at 1.97 Å (4 O), Zn at 1.98 Å (4 O), Zn at 2.40 Å (4 O)", "from_the_defect_Å": 2.7, "in_the_perfect_film": "Zn at 1.88 Å (4 O), Zn at 1.95 Å (4 O), Zn at 1.96 Å (4 O)", "moved_from_there_Å": 0.21, "initial-state_shift_in_r²SCAN_eV": 0.24, "of_which_the_change_from_the_perfect_film_eV": 0.49, "shift_with_the_hole_eV": {"r²SCAN": 0.15, "LAK": 0.16, "HSE06": 0.16}}, {"line": "Zn 2p of atom 37", "is": "the nearest metal to an H on metal", "neighbours": "O at 1.96, 2.08, 2.09 and 2.22 Å; H at 1.88 Å; nearest metal Zn at 2.96 Å", "from_the_defect_Å": 1.88, "in_the_perfect_film": "O at 1.96, 1.96, 2.03 and 2.08 Å; nearest metal Zn at 2.90 Å", "moved_from_there_Å": 0.17, "initial-state_shift_in_r²SCAN_eV": 0.38, "of_which_the_change_from_the_perfect_film_eV": 0.69, "shift_with_the_hole_eV": {"r²SCAN": 0.26, "LAK": 0.27, "HSE06": 0.3}}], "other_atoms_within_4_Å": {"columns": "the atom (and its neighbours), its distance from the defect in Å, its initial-state shift in r²SCAN, and the change in that from the perfect film, in eV", "rows": ["Zn 39 (3 O and 1 H, was 4 O) 1.90 0.76 0.78", "Zn 59 (4 O and 1 H, was 4 O) 1.97 0.56 0.72", "O 151 (In2Zn2) 2.92 -0.18 0.04", "Zn 50 (4 O) 2.95 0.23 0.43", "O 126 (InZn3, was InZn2) 2.96 0.06 0.30", "O 114 (InZn3) 3.15 -0.48 -0.04", "O 79 (InZn3) 3.19 0.08 0.10", "O 140 (InZn3) 3.25 0.01 0.07", "O 133 (InZn3) 3.26 0.02 0.15", "O 119 (Zn4) 3.29 -0.36 0.00", "O 135 (InZn3) 3.34 0.54 0.12", "O 74 (InZn3) 3.44 -0.05 0.01", "Zn 56 (4 O) 3.50 0.04 0.17", "O 112 (InZn3) 3.69 0.24 0.04", "Zn 58 (4 O) 3.69 0.30 0.28", "Zn 52 (4 O) 3.71 -0.34 -0.02", "O 146 (Zn4) 3.79 0.40 0.17", "In 16 (5 O) 3.82 -0.17 -0.04", "Zn 69 (4 O) 3.93 -0.10 0.03", "O 143 (Zn4) 3.94 0.15 0.14"]}, "initial-state_shifts_in_r²SCAN_of_the_cell's_80_O": {"mean_change_from_the_perfect_film_of_the_13_within_4_Å_eV": 0.12, "greatest_eV": {"here": 1.04, "at_the_same_sites_in_the_perfect_film": 0.92}, "number_over_+0.8_eV": {"here": 1, "at_the_same_sites_in_the_perfect_film": 1}}, "rough_addition_to_the_shifts_beside_the_defect_if_it_were_alone,_with_no_background_or_free_carriers,_as_a_point_charge_in_the_film's_calculated_static_permittivity_eV": 0.2, "mean_seconds_for_one_hole_on_16_vCPUs,_with_the_last_two_starting_from_r²SCAN's_orbitals": {"the start in PBEsol": 152, "r²SCAN": 256, "LAK": 384, "HSE06": 1519}, "run_times": ["r²SCAN ground state, with core levels and field gradients, in VASP, 2 runs (153 atoms): 521 to 571 s each on 16 vCPUs (AMD EPYC).", "single points with a core hole in r²SCAN, then LAK, then HSE06, in VASP, 2 runs (153 atoms): 1,903 to 2,723 s each on 16 vCPUs (AMD EPYC, Intel Xeon).", "LAK ground state, with core levels and field gradients, in VASP (153 atoms): 509 s on 16 vCPUs (AMD EPYC).", "HSE06 ground state, with core levels and field gradients, in VASP (153 atoms): 1,769 s on 16 vCPUs (Intel Xeon)."]}